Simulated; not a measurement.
{"formula": "La2Pt2Zn", "space_group": "P4/mbm", "property": "electric field gradients and quadrupole couplings", "method": {"name": "r²SCAN", "program": "dft", "known_error": "These runs use's own PAW data, which differ from the ground state's."}, "notes": ["The gradients are for atoms at rest. Vzz is the tensor's principal value of largest size. A coupling is the size of eQVzz/h, for the isotope's tabulated quadrupole moment Q (Stone, IAEA, INDC(NDS)-0833, 2021).", "Spin–orbit coupling is left out, which can move the gradients at and beside Pt. In our tests it moved some heavy elements' by next to nothing, and Bi's in Bi₂Se₃ by over half.", "We haven't compared a gradient at Pt with measurement, so the known error doesn't cover it."], "caution": "Some of these results are doubtful; see the notes after them.", "structure": {"cell": {"a": 7.737, "c": 3.98}, "sites": [["La", "4g", 0.1742, 0.6742, 0], ["Pt", "4h", 0.3677, 0.8677, 0.5], ["Zn", "2b", 0, 0, 0.5]], "relaxed_in": "r²SCAN", "starting_structure": "a calculated one from the Alexandria database"}, "values": {"sites": {"La": {"Vzz_1e21_V_per_m2": -7.47, "asymmetry": 0.39, "isotope": "139La", "quadrupole_coupling_size_MHz": 37.2, "highest_NQR_line_MHz": 7.85}, "Pt": {"Vzz_1e21_V_per_m2": 22.2, "asymmetry": 0.5, "Vzz_axis": "along c"}, "Zn": {"Vzz_1e21_V_per_m2": 2.26, "asymmetry": 0.0, "isotope": "67Zn", "quadrupole_coupling_size_MHz": 6.67, "highest_NQR_line_MHz": 2.0}}}, "ground_state": {"method": "r²SCAN", "program": "dft", "energy_above_hull_meV_per_atom": 85, "magnetic_order": "none"}, "notes_on_the_results": {"notes": ["By Löwdin's projections in the DFT code, Pt's d orbitals hold 9.07 electrons, and dxy + dx²−y² − (dxz + dyz)/2 − dz² is +0.04, with z along the axis of Vzz. These counts move charge from anions to cations, so they compare only between sites with like neighbours, and to about 0.03 electron. A positive imbalance makes Vzz more positive, but uneven p orbitals, which aren't counted, often outweigh it.", "The gradient at Pt is what is left of large parts that cancel.", "At La and Zn, a coarser mesh of k-points may change the gradient by up to a quarter, or by 0.04 × 10²¹ V/m² where it is small.", "The remaining notes are on the crystal's structure and ground state.", "Another structure of this formula, one built by analogy in space group Immm, lies 6 meV per atom below the crystal."]}, "run_times": {"this_property": ["r²SCAN single point with electric field gradients (10 atoms, 1,664 k-points): 94 s on 4 vCPUs (Intel Xeon).", "r²SCAN single point with electric field gradients on a coarser k-mesh as a check (10 atoms, 784 k-points): 72 s on 4 vCPUs (Intel Xeon).", "r²SCAN single point (10 atoms, 400 k-points): 31 s on 4 vCPUs (AMD EPYC).", "Together these used 13 vCPU-minutes."]}}